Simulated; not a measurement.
{"formula": "Ru5Rh", "space_group": "Amm2", "property": "orbital make-up of the electronic states", "method": {"name": "r²SCAN, with Löwdin's projections of the states", "program": "our DFT code", "known_error": "In our tests on 61 crystals, our DFT code and VASP agreed within 0.05 eV on a centre and 1 point on a share nine times in ten, but another choice of orbitals often changes a share by 10 to 60% of itself, and typically moves a centre by 0.1 eV, or by 0.3 for an early metal's d and 0.7 for a metal's p."}, "notes": ["Our DFT code projects the states on free atoms' orbitals, made orthogonal by Löwdin's method, and our own script averages over energy, so counts and shares are approximate.", "A shell's centre is the mean energy of the middle 80% of its filled states, over all its element's atoms, and its marks are the means around their 10% and 90% points. Its count includes its share of the bonds, so a formally empty shell has one too.", "Energies are from the Fermi level, and states are counted down to −12 eV. A shell may have gaps between its marks, so its centre is a mean and needn't be a level. Weight in a distant band can pull a mark far out, and the centre too.", "Densities of states are of both spins, and are converged to about 5%, except beside narrow peaks and in dips. Those at the Fermi level are averaged over about 0.1 eV, so beside a steep edge they take in its tail.", "The rest of the states lies in shells that aren't named, such as most elements' outer s, or in no orbital, as between the atoms. Most metals' empty p shells aren't projected on, so their neighbours' counts and shares take in part of that weight."], "values": {"filled_shells": {"Ru 4d": {"electrons_per_atom": 7.1, "centre_eV": -3.3, "lower_mark_eV": -5.8, "upper_mark_eV": -0.9}, "Rh 4d": {"electrons_per_atom": 8.1, "centre_eV": -3.48, "lower_mark_eV": -5.8, "upper_mark_eV": -1.0}}, "states_at_the_fermi_level_per_eV_per_atom": 0.76, "mean_states_per_eV_per_atom_in_ranges_from_the_fermi_level": {"−1.5 to 0 eV": 0.91, "−0.3 to 0 eV": 0.81, "0 to 0.3 eV": 0.78, "0 to 1.5 eV": 1.25}, "shares_at_the_fermi_level_percent": {"Ru 4d": 79, "Rh 4d": 15, "the rest": 6}, "states_at_the_fermi_level_per_eV_per_atom_of_its_element": {"Ru 4d": 0.72, "Rh 4d": 0.69}}, "structure": {"cell": {"a": 4.272, "b": 2.702, "c": 14.051}, "sites": [["Ru", "2a", 0, 0, 0], ["Ru", "2a", 0, 0, 0.3321], ["Ru", "2a", 0, 0, 0.6664], ["Ru", "2b", 0.5, 0, 0.112], ["Ru", "2b", 0.5, 0, 0.775], ["Rh", "2b", 0.5, 0, 0.4442]], "relaxed_in": "r²SCAN", "starting_structure": "a calculated one from the Alexandria database"}, "ground_state": {"method": "r²SCAN", "program": "our DFT code", "energy_above_hull_meV_per_atom": 0, "magnetic_order": "none"}, "notes_on_the_results": {"notes": ["Within 1.5 eV of the Fermi level the density of states, per eV and atom and averaged over about 0.1 eV, is highest (1.71) at the upper end of that range. Within 1.5 eV of the Fermi level it is lowest (0.76) at the Fermi level."]}, "run_times": {"this_property": ["Our DFT code, r²SCAN single point with density of states (6 atoms, 1,352 k-points, 9,375-point k-mesh for the density of states): 48 s on 16 vCPUs (AMD EPYC)."]}}